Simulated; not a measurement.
{"series": "AlN with 8 X on cation sites and 8 Zr on cation sites, in a cell of 48 formula units, as a film at +3% strain", "what_changes": "the element X", "about": "These values are gathered from the members' own records, and the series may have further members that aren't given here. A pair of members is compared in the methods that have both. The methods disagree on it if two put it in opposite orders, each by more than any stated margin, and it's otherwise too close to tell if one is within that margin. Signs are counted likewise. A percentage is null where the mean size is within the margin. Agreement between methods doesn't show that they're right.", "quantities": [{"quantity": "the wurtzite phase's gap, in eV", "methods_and_checks": ["DFT, from structures that the learned potential PET-MAD proposed. Each semilocal functional has its own relaxations, and any other method is a single point on those of r²SCAN+rVV10. A film is a bulk cell, strained from its own composition's stress-free wurtzite phase. The gap counts a defect's level. The nearest checks against measurements follow. The HSE06 gap, against AlScN, AlBN, AlYN and ZnMgO films: 12% off on 13 values (mark 10%); the changes are 39% off; 7 of 8 go the right way. This missed our marks."], "members": [{"member": "Mg", "r²SCAN+rVV10": 2.04, "r²SCAN": 2.08, "PBEsol": 1.64, "LDA": 1.56, "HSE06": 2.82}, {"member": "Ca", "r²SCAN+rVV10": 1.77, "r²SCAN": 1.8, "PBEsol": 1.42, "LDA": 1.34, "HSE06": 2.53}, {"member": "Zn", "r²SCAN+rVV10": 2.04, "r²SCAN": 2.08, "PBEsol": 1.68, "LDA": 1.61, "HSE06": 2.86}], "agreement": {"margin": 0.03, "all methods": {"on_each_member's_sign": {"agree": 3, "disagree": 0}, "on_each_pair's_order": {"agree": 2, "disagree": 0, "too_close_to_tell": 1}}, "r²SCAN against r²SCAN+rVV10": {"on_each_member's_sign": {"agree": 3, "disagree": 0}, "on_each_pair's_order": {"agree": 2, "disagree": 0, "too_close_to_tell": 1}, "mean_difference": 0.0367, "mean_absolute_difference_as_percent_of_the_mean_size": 1.9, "mean_absolute_difference_in_changes_between_members_as_percent_of_their_mean_size": 3.7}, "PBEsol against r²SCAN+rVV10": {"on_each_member's_sign": {"agree": 3, "disagree": 0}, "on_each_pair's_order": {"agree": 2, "disagree": 0, "too_close_to_tell": 1}, "mean_difference": -0.37, "mean_absolute_difference_as_percent_of_the_mean_size": 19.0, "mean_absolute_difference_in_changes_between_members_as_percent_of_their_mean_size": 18.5}, "LDA against r²SCAN+rVV10": {"on_each_member's_sign": {"agree": 3, "disagree": 0}, "on_each_pair's_order": {"agree": 2, "disagree": 0, "too_close_to_tell": 1}, "mean_difference": -0.447, "mean_absolute_difference_as_percent_of_the_mean_size": 22.9, "mean_absolute_difference_in_changes_between_members_as_percent_of_their_mean_size": 18.5}, "HSE06 against r²SCAN+rVV10": {"on_each_member's_sign": {"agree": 3, "disagree": 0}, "on_each_pair's_order": {"agree": 2, "disagree": 0, "too_close_to_tell": 1}, "mean_difference": 0.787, "mean_absolute_difference_as_percent_of_the_mean_size": 40.3, "mean_absolute_difference_in_changes_between_members_as_percent_of_their_mean_size": 22.2}}}, {"quantity": "the barrier to uniform reversal by the layered hexagonal structure, in meV per formula unit", "methods_and_checks": ["DFT, from structures that the learned potential PET-MAD proposed. Each semilocal functional has its own relaxations, and any other method is a single point on those of r²SCAN+rVV10. A film is a bulk cell, strained from its own composition's stress-free wurtzite phase. A barrier is its top over the starting state, so it leaves out the larger climb from any lower structure on the way. Barriers have no measured values. The nearest checks against measurements follow, for r²SCAN+rVV10. The steepest slope of a uniform reversal's energy against its polarisation, in stress-free cells, against alloy films' coercive fields: 4.0 times as large on 9 values (mark 50%). This missed our marks. In clamped AlScN it's 6 times. Films switch by nuclei and moving walls. That slope's relative changes, against those of coercive fields: the changes are 39% off; 12 of 14 go the right way. This met our marks."], "members": [{"member": "Mg", "r²SCAN+rVV10": 90.9, "r²SCAN": 99.9, "PBEsol": 62.4, "LDA": 57.4, "HSE06": 88.6}, {"member": "Ca", "r²SCAN+rVV10": 151.8, "r²SCAN": 161.7, "PBEsol": 114.7, "LDA": 108.6, "HSE06": 151.7}, {"member": "Zn", "r²SCAN+rVV10": 150.8, "r²SCAN": 158.7, "PBEsol": 120.7, "LDA": 120.9, "HSE06": 151.2}], "agreement": {"margin": 2.0, "all methods": {"on_each_member's_sign": {"agree": 3, "disagree": 0}, "on_each_pair's_order": {"agree": 2, "disagree": 1}}, "r²SCAN against r²SCAN+rVV10": {"on_each_member's_sign": {"agree": 3, "disagree": 0}, "on_each_pair's_order": {"agree": 2, "disagree": 0, "too_close_to_tell": 1}, "mean_difference": 8.93, "mean_absolute_difference_as_percent_of_the_mean_size": 6.8, "mean_absolute_difference_in_changes_between_members_as_percent_of_their_mean_size": 3.3}, "PBEsol against r²SCAN+rVV10": {"on_each_member's_sign": {"agree": 3, "disagree": 0}, "on_each_pair's_order": {"agree": 2, "disagree": 0, "too_close_to_tell": 1}, "mean_difference": -31.9, "mean_absolute_difference_as_percent_of_the_mean_size": 24.3, "mean_absolute_difference_in_changes_between_members_as_percent_of_their_mean_size": 14.1}, "LDA against r²SCAN+rVV10": {"on_each_member's_sign": {"agree": 3, "disagree": 0}, "on_each_pair's_order": {"agree": 2, "disagree": 0, "too_close_to_tell": 1}, "mean_difference": -35.5, "mean_absolute_difference_as_percent_of_the_mean_size": 27.1, "mean_absolute_difference_in_changes_between_members_as_percent_of_their_mean_size": 21.8}, "HSE06 against r²SCAN+rVV10": {"on_each_member's_sign": {"agree": 3, "disagree": 0}, "on_each_pair's_order": {"agree": 2, "disagree": 0, "too_close_to_tell": 1}, "mean_difference": -0.667, "mean_absolute_difference_as_percent_of_the_mean_size": 0.7, "mean_absolute_difference_in_changes_between_members_as_percent_of_their_mean_size": 4.4}}}, {"quantity": "the barrier on the lowest free path found, in meV per formula unit", "methods_and_checks": ["DFT, from structures that the learned potential PET-MAD proposed. Each semilocal functional has its own relaxations, and any other method is a single point on those of r²SCAN+rVV10. A film is a bulk cell, strained from its own composition's stress-free wurtzite phase. A barrier is its top over the starting state, so it leaves out the larger climb from any lower structure on the way. On a free path the rows of atoms needn't reverse in step, so its barrier depends on the cell's size. The main method is r²SCAN+rVV10. The other methods have only the saddle that is highest in the main one. Barriers have no measured values. The nearest checks against measurements follow, for r²SCAN+rVV10. The steepest slope of a uniform reversal's energy against its polarisation, in stress-free cells, against alloy films' coercive fields: 4.0 times as large on 9 values (mark 50%). This missed our marks. In clamped AlScN it's 6 times. Films switch by nuclei and moving walls. That slope's relative changes, against those of coercive fields: the changes are 39% off; 12 of 14 go the right way. This met our marks."], "members": [{"member": "Mg", "r²SCAN+rVV10": 44.4, "r²SCAN": 44.5, "PBEsol": 39.5, "LDA": 38.4, "HSE06": 43.5}, {"member": "Ca", "r²SCAN+rVV10": 34.3, "r²SCAN": 34.3, "PBEsol": 30.4, "LDA": 29.5, "HSE06": 33.8}, {"member": "Zn", "r²SCAN+rVV10": 57.4, "r²SCAN": 56.1, "PBEsol": 54.3, "LDA": 55.4, "HSE06": 56.4}], "agreement": {"margin": 2.0, "all methods": {"on_each_member's_sign": {"agree": 3, "disagree": 0}, "on_each_pair's_order": {"agree": 3, "disagree": 0}}, "r²SCAN against r²SCAN+rVV10": {"on_each_member's_sign": {"agree": 3, "disagree": 0}, "on_each_pair's_order": {"agree": 3, "disagree": 0}, "mean_difference": -0.4, "mean_absolute_difference_as_percent_of_the_mean_size": 1.0, "mean_absolute_difference_in_changes_between_members_as_percent_of_their_mean_size": 6.1}, "PBEsol against r²SCAN+rVV10": {"on_each_member's_sign": {"agree": 3, "disagree": 0}, "on_each_pair's_order": {"agree": 3, "disagree": 0}, "mean_difference": -3.97, "mean_absolute_difference_as_percent_of_the_mean_size": 8.7, "mean_absolute_difference_in_changes_between_members_as_percent_of_their_mean_size": 7.8}, "LDA against r²SCAN+rVV10": {"on_each_member's_sign": {"agree": 3, "disagree": 0}, "on_each_pair's_order": {"agree": 3, "disagree": 0}, "mean_difference": -4.27, "mean_absolute_difference_as_percent_of_the_mean_size": 9.4, "mean_absolute_difference_in_changes_between_members_as_percent_of_their_mean_size": 17.3}, "HSE06 against r²SCAN+rVV10": {"on_each_member's_sign": {"agree": 3, "disagree": 0}, "on_each_pair's_order": {"agree": 3, "disagree": 0}, "mean_difference": -0.8, "mean_absolute_difference_as_percent_of_the_mean_size": 1.8, "mean_absolute_difference_in_changes_between_members_as_percent_of_their_mean_size": 2.2}}}, {"quantity": "the polarisation that reverses by the layered hexagonal structure, in μC/cm²", "methods_and_checks": ["DFT, from structures that the learned potential PET-MAD proposed. Each semilocal functional has its own relaxations, and any other method is a single point on those of r²SCAN+rVV10. A film is a bulk cell, strained from its own composition's stress-free wurtzite phase. The nearest checks against measurements follow, for r²SCAN+rVV10. The polarisation, against the remanent one of AlScN, AlBN, AlYN, AlGdN, GaScN and ZnMgO films: 7% off on 15 values (mark 10%); the changes are 37% off; 6 of 6 go the right way. This met our marks."], "members": [{"member": "Mg", "r²SCAN+rVV10": 94.2, "r²SCAN": 95.3, "PBEsol": 90.2, "LDA": 89.9}, {"member": "Ca", "r²SCAN+rVV10": 93.7, "r²SCAN": 94.5, "PBEsol": 90.9, "LDA": 90.7}, {"member": "Zn", "r²SCAN+rVV10": 101.6, "r²SCAN": 102.2, "PBEsol": 99.0, "LDA": 99.7}], "agreement": {"margin": 0.3, "all methods": {"on_each_member's_sign": {"agree": 3, "disagree": 0}, "on_each_pair's_order": {"agree": 2, "disagree": 1}}, "r²SCAN against r²SCAN+rVV10": {"on_each_member's_sign": {"agree": 3, "disagree": 0}, "on_each_pair's_order": {"agree": 3, "disagree": 0}, "mean_difference": 0.833, "mean_absolute_difference_as_percent_of_the_mean_size": 0.9, "mean_absolute_difference_in_changes_between_members_as_percent_of_their_mean_size": 6.3}, "PBEsol against r²SCAN+rVV10": {"on_each_member's_sign": {"agree": 3, "disagree": 0}, "on_each_pair's_order": {"agree": 2, "disagree": 1}, "mean_difference": -3.13, "mean_absolute_difference_as_percent_of_the_mean_size": 3.2, "mean_absolute_difference_in_changes_between_members_as_percent_of_their_mean_size": 17.7}, "LDA against r²SCAN+rVV10": {"on_each_member's_sign": {"agree": 3, "disagree": 0}, "on_each_pair's_order": {"agree": 2, "disagree": 1}, "mean_difference": -3.07, "mean_absolute_difference_as_percent_of_the_mean_size": 3.2, "mean_absolute_difference_in_changes_between_members_as_percent_of_their_mean_size": 30.4}}}]}